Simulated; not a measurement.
{"series": "Exchange of hydroxide, oxide or water for H₂O₂, to give Re(VII) with n × peroxide, at a net charge of 0", "what_changes": "the number of ligands, n", "about": "These values are gathered from the members' own records, and the series may have further members that aren't given here. A pair of members is compared in the methods that have both. The methods disagree on it if two put it in opposite orders, each by more than any stated margin, and it's otherwise too close to tell if one is within that margin. Signs are counted likewise. A percentage is null where the mean size is within the margin. Agreement between methods doesn't show that they're right.", "quantities": [{"quantity": "log₁₀ K of exchange, with 12 outer waters", "methods_and_checks": ["Single points in def2-TZVPD and SMD water, with any CCSD(T) in a local approximation (DLPNO) and near its basis limit, on B3LYP-D4's structures and vibrations of the lowest forms that a learned potential proposed, at 25 °C. Any CCSD(T) has ωB97M-V's outer waters. All methods share their arrangements, which scatter by about 6 kJ/mol a solute, so small differences between members may be chance. We found too few measured constants of this sort to check it. As a rough guide, this is the check of our binding constants. Against 553 binding constants that were measured, or follow from measured constants, ωB97M-V's values with 12 outer waters were 2.5 powers of ten off on average (50% of their mean size), with a mean error of +1.8.", "The local approximation can err more for a metal's oxo ions than for other species. On seven such reactions it was within 0.04 eV of canonical CCSD(T) for four, and off by 1.0, 2.2 and 2.3 powers of ten for the rest, the last being for HMnO₄'s pKa with no outer waters, which it puts at −2.0 against the canonical −4.3 (about 50% off)."], "members": [{"member": "n = 1", "note": "[ReO₃(OH)(H₂O)] + H₂O₂ ⇌ [ReO₂(O₂)(OH)(H₂O)] + H₂O. Its record lists a doubt.", "ωB97M-V": -1.8, "PBE0-D3(BJ)": -2.0, "r²SCAN-D4": -0.6, "CCSD(T)": -1.5}, {"member": "n = 2", "note": "[ReO₂(O₂)(OH)(H₂O)] + H₂O₂ ⇌ [ReO₃(HO₂)(H₂O₂)(H₂O)]. Its record lists a doubt.", "ωB97M-V": 1.6, "PBE0-D3(BJ)": 1.6, "r²SCAN-D4": 1.5, "CCSD(T)": 2.0}], "agreement": {"margin": 0.5, "all methods": {"on_each_member's_sign": {"agree": 2, "disagree": 0}, "on_each_pair's_order": {"agree": 1, "disagree": 0}}, "PBE0-D3(BJ) against ωB97M-V": {"on_each_member's_sign": {"agree": 2, "disagree": 0}, "on_each_pair's_order": {"agree": 1, "disagree": 0}, "mean_difference": -0.1, "mean_absolute_difference_as_percent_of_the_mean_size": 5.9, "mean_absolute_difference_in_changes_between_members_as_percent_of_their_mean_size": 5.9}, "r²SCAN-D4 against ωB97M-V": {"on_each_member's_sign": {"agree": 2, "disagree": 0}, "on_each_pair's_order": {"agree": 1, "disagree": 0}, "mean_difference": 0.55, "mean_absolute_difference_as_percent_of_the_mean_size": 38.2, "mean_absolute_difference_in_changes_between_members_as_percent_of_their_mean_size": 38.2}, "CCSD(T) against ωB97M-V": {"on_each_member's_sign": {"agree": 2, "disagree": 0}, "on_each_pair's_order": {"agree": 1, "disagree": 0}, "mean_difference": 0.35, "mean_absolute_difference_as_percent_of_the_mean_size": 20.6, "mean_absolute_difference_in_changes_between_members_as_percent_of_their_mean_size": 2.9}}}, {"quantity": "log₁₀ K of exchange, with no outer waters", "methods_and_checks": ["Single points in def2-TZVPD and SMD water, with any CCSD(T) in a local approximation (DLPNO) and near its basis limit, on B3LYP-D4's structures and vibrations of the lowest forms that a learned potential proposed, at 25 °C. Each species' form was chosen by ωB97M-V, allowing for outer waters, and so needn't be its lowest without them, or in another method. We found too few measured constants of this sort to check it. As a rough guide, this is the check of our binding constants. Against 553 binding constants that were measured, or follow from measured constants, ωB97M-V's values with no outer waters were 9.3 powers of ten off on average (185% of their mean size), with a mean error of +9.3.", "The local approximation can err more for a metal's oxo ions than for other species. On seven such reactions it was within 0.04 eV of canonical CCSD(T) for four, and off by 1.0, 2.2 and 2.3 powers of ten for the rest, the last being for HMnO₄'s pKa with no outer waters, which it puts at −2.0 against the canonical −4.3 (about 50% off)."], "members": [{"member": "n = 1", "note": "[ReO₃(OH)(H₂O)] + H₂O₂ ⇌ [ReO₂(O₂)(OH)(H₂O)] + H₂O. Its record lists a doubt.", "ωB97M-V": -3.9, "PBE0-D3(BJ)": -4.0, "r²SCAN-D4": -2.0, "LC-ωPBE-D3(BJ)": -4.3, "CCSD(T)": -3.7}, {"member": "n = 2", "note": "[ReO₂(O₂)(OH)(H₂O)] + H₂O₂ ⇌ [ReO₃(HO₂)(H₂O₂)(H₂O)]. Its record lists a doubt.", "ωB97M-V": -3.7, "PBE0-D3(BJ)": -3.5, "r²SCAN-D4": -2.6, "LC-ωPBE-D3(BJ)": -4.3, "CCSD(T)": -3.3}], "agreement": {"margin": 0.5, "all methods": {"on_each_member's_sign": {"agree": 2, "disagree": 0}, "on_each_pair's_order": {"agree": 0, "disagree": 0, "too_close_to_tell": 1}}, "PBE0-D3(BJ) against ωB97M-V": {"on_each_member's_sign": {"agree": 2, "disagree": 0}, "on_each_pair's_order": {"agree": 0, "disagree": 0, "too_close_to_tell": 1}, "mean_difference": 0.05, "mean_absolute_difference_as_percent_of_the_mean_size": 3.9, "mean_absolute_difference_in_changes_between_members_as_percent_of_their_mean_size": null}, "r²SCAN-D4 against ωB97M-V": {"on_each_member's_sign": {"agree": 2, "disagree": 0}, "on_each_pair's_order": {"agree": 0, "disagree": 0, "too_close_to_tell": 1}, "mean_difference": 1.5, "mean_absolute_difference_as_percent_of_the_mean_size": 39.5, "mean_absolute_difference_in_changes_between_members_as_percent_of_their_mean_size": null}, "LC-ωPBE-D3(BJ) against ωB97M-V": {"on_each_member's_sign": {"agree": 2, "disagree": 0}, "on_each_pair's_order": {"agree": 0, "disagree": 0, "too_close_to_tell": 1}, "mean_difference": -0.5, "mean_absolute_difference_as_percent_of_the_mean_size": 13.2, "mean_absolute_difference_in_changes_between_members_as_percent_of_their_mean_size": null}, "CCSD(T) against ωB97M-V": {"on_each_member's_sign": {"agree": 2, "disagree": 0}, "on_each_pair's_order": {"agree": 0, "disagree": 0, "too_close_to_tell": 1}, "mean_difference": 0.3, "mean_absolute_difference_as_percent_of_the_mean_size": 7.9, "mean_absolute_difference_in_changes_between_members_as_percent_of_their_mean_size": null}}}, {"quantity": "the product's shortest bond from the centre to that ligand, in Å", "methods_and_checks": ["B3LYP-D4 in C-PCM water, with no outer waters. Each species' form was chosen by ωB97M-V, allowing for outer waters, and so needn't be its lowest without them, or in another method."], "members": [{"member": "n = 1", "note": "In [ReO₂(O₂)(OH)(H₂O)].", "B3LYP-D4": 1.896}, {"member": "n = 2", "note": "In [ReO₃(HO₂)(H₂O₂)(H₂O)].", "B3LYP-D4": 2.015}]}]}